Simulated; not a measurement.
{"material": "Cu₃Au(111) on Mo-ended Mo₂B(001) (CuAl₂ structure)", "family": "metal films on borides", "design": {"metal": "Cu3Au(111)", "substrate": "Mo2B(001):Mo"}, "interface": "Cu₃Au(111) on Mo-ended Mo₂B(001) (CuAl₂ structure)", "metal_structure": "L1₂", "model": "A clean film on a clean face, at 0 K. It is strained to a common cell with at least six of its atoms to a layer, and never to a smaller one or a multiple of that, even where the two lattices match, so it usually meets the face at many different sites. The work of adhesion is the work to part them, or twice the metal's surface energy if that is less. The contact angle follows from it by the Young–Dupré equation.", "method": "r²SCAN+rVV10 with PAW at 450 eV, in the DFT code. The learned potential PET-MAD searched for the face's reconstruction and the film's placing, and DFT relaxed the lowest that it found, with the ceramic's lower half held and the film's outer layers rigid. There is no dipole correction. Each material's crystal and surface energy, and an insulator's band edges, were calculated once beforehand, and aren't among this design's timed runs.", "check_against_measurements": {"summary": "The work of adhesion was compared with published wetting, mostly read at second hand (Samsonov 1973, Passerone 2006 and 2007, and others). Nearly all is of liquid drops, whose works were divided by 0.78, the median ratio of the liquids' measured tensions to the calculated surface energies. On 18 pairs, changes were 1.21 J/m² off, against 1.36 for predicting none. All 18 were calculated to wet fully, though 13 were measured at over 90°, perhaps on oxidised faces. Each value is then twice the metal's surface energy, whatever the substrate. With one disputed pair, Cu on TiB₂, the method is no better than predicting no change. The height is unchecked. Those pairs are all on TiB₂, ZrB₂ and HfB₂, so the other borides are unchecked, as are films of Sb, Bi and compounds.", "properties": {"work of adhesion": {"bar": "missed, with an error in a change of 1.21 J/m² where at most 0.45 was allowed, and 55% of signs right where 80% were needed", "least_change_taken_as_resolved": "1.3 J/m²"}}}, "warnings": ["This face's ending names its highest atoms, or an ionic crystal's highest cation, which needn't make up its whole outer plane.", "To fit the cell, the film is strained by over 7% in one direction, far more than a thick film would hold. The work to part is that strained film's, while the metal's surface energy, which sets the contact angle and caps the work of adhesion, is the unstrained one.", "The film is perfectly ordered, and none of its elements is let gather at a face. Its contact angle is only formal."], "work_of_adhesion_J_per_m2": 3.26, "work_to_part_J_per_m2": 3.89, "work_to_part_before_sides_relax_J_per_m2": 4.23, "work_to_part_by_PET_MAD_J_per_m2": 3.18, "given_back_as_sides_relax_J_per_m2": {"film": 0.22, "ceramic": 0.11}, "contact_angle_degrees": 0, "metal_surface_energy_J_per_m2": 1.63, "ceramic_surface_energy_mean_of_both_faces_J_per_m2": 3.36, "first_layer_above_highest_ceramic_atom_angstrom": 2.2, "first_layer_to_nearest_ceramic_atom": {"Au–Mo": {"least_angstrom": 2.69, "mean_angstrom": 2.74, "film_atoms": 4, "film_atoms_near_the_least": 4, "near_means_within_angstrom": 0.35}, "Au–B": {"least_angstrom": 3.93, "mean_angstrom": 3.97, "film_atoms": 4, "film_atoms_near_the_least": 4, "near_means_within_angstrom": 0.35}, "Cu–Mo": {"least_angstrom": 2.6, "mean_angstrom": 2.62, "film_atoms": 12, "film_atoms_near_the_least": 12, "near_means_within_angstrom": 0.35}, "Cu–B": {"least_angstrom": 2.82, "mean_angstrom": 3.73, "film_atoms": 12, "film_atoms_near_the_least": 2, "near_means_within_angstrom": 0.35}}, "in_the_top_angstrom_of_a_cell_of_the_bare_face": "4 Mo and 1 B", "area_angstrom2": 91.7, "film_principal_strains": [0.0523, -0.0886], "angle_as_laid_between_film_shortest_in_plane_bond_and_face_shortest_repeat_degrees": 0.0, "k_mesh": [5, 2, 1], "crystals": ["Mo₂B is indexed in I4/mcm, with a = 5.530 Å, c = 4.740 Å, as DFT relaxed it. It started from the Crystallography Open Database's entry 1511240, which PET-MAD relaxed first.", "Cu₃Au is indexed in Pm-3m, with a = 3.716 Å, as DFT relaxed it. It started from the Crystallography Open Database's entry 9013496, which PET-MAD relaxed first."], "structure_relaxed_by_PET_MAD": {"cell_angstrom": [[5.53, 0.0, 0.0], [0.0, 16.59, 0.0], [0.0, 0.0, 27.699]], "elements": ["Mo", "Mo", "Mo", "Mo", "Mo", "Mo", "Mo", "Mo", "Mo", "Mo", "Mo", "Mo", "B", "B", "B", "B", "B", "B", "Mo", "Mo", "Mo", "Mo", "Mo", "Mo", "Mo", "Mo", "Mo", "Mo", "Mo", "Mo", "B", "B", "B", "B", "B", "B", "Mo", "Mo", "Mo", "Mo", "Mo", "Mo", "Mo", "Mo", "Mo", "Mo", "Mo", "Mo", "B", "B", "B", "B", "B", "B", "Mo", "Mo", "Mo", "Mo", "Mo", "Mo", "Mo", "Mo", "Mo", "Mo", "Mo", "Mo", "B", "B", "B", "B", "B", "B", "Cu", "Cu", "Cu", "Cu", "Cu", "Cu", "Cu", "Cu", "Cu", "Cu", "Cu", "Cu", "Au", "Au", "Au", "Au", "Cu", "Cu", "Cu", "Cu", "Cu", "Cu", "Cu", "Cu", "Cu", "Cu", "Cu", "Cu", "Au", "Au", "Au", "Au", "Cu", "Cu", "Cu", "Cu", "Cu", "Cu", "Cu", "Cu", "Cu", "Cu", "Cu", "Cu", "Au", "Au", "Au", "Au", "Cu", "Cu", "Cu", "Cu", "Cu", "Cu", "Cu", "Cu", "Cu", "Cu", "Cu", "Cu", "Au", "Au", "Au", "Au"], "positions_angstrom": [[3.672, 15.613, 13.26], [3.808, 4.49, 13.28], [3.715, 10.194, 13.356], [1.051, 14.746, 13.328], [1.106, 3.838, 13.327], [0.832, 9.246, 13.288], [1.656, 12.132, 13.328], [1.93, 0.948, 13.29], [1.713, 6.448, 13.327], [4.488, 12.789, 13.28], [4.579, 1.899, 13.357], [4.622, 7.32, 13.26], [2.765, 13.811, 12.114], [2.792, 2.757, 12.123], [2.745, 8.311, 12.28], [5.55, 0.017, 12.285], [5.529, 5.517, 12.111], [5.503, 11.054, 12.122], [0.919, 12.886, 10.946], [0.955, 1.812, 10.98], [0.95, 7.366, 10.96], [3.672, 11.99, 10.944], [3.745, 0.936, 10.968], [3.691, 6.483, 10.963], [4.604, 14.78, 10.963], [4.622, 3.696, 10.944], [4.552, 9.232, 10.967], [1.814, 15.661, 10.96], [1.844, 4.589, 10.946], [1.809, 10.107, 10.981], [2.763, 13.834, 9.776], [2.777, 2.756, 9.774], [2.759, 8.298, 9.726], [0.007, 0.003, 9.719], [0.003, 5.538, 9.773], [-0.01, 11.051, 9.777], [3.703, 15.653, 8.545], [3.703, 4.593, 8.545], [3.703, 10.123, 8.545], [0.938, 14.763, 8.545], [0.938, 3.702, 8.545], [0.938, 9.233, 8.545], [1.828, 11.998, 8.545], [1.828, 0.938, 8.545], [1.828, 6.468, 8.545], [4.593, 12.888, 8.545], [4.593, 1.828, 8.545], [4.593, 7.358, 8.545], [0.0, 16.59, 7.391], [0.0, 5.53, 7.391], [0.0, 11.06, 7.391], [2.765, 13.825, 7.383], [2.765, 2.765, 7.383], [2.765, 8.295, 7.383], [0.929, 12.898, 6.202], [0.929, 1.838, 6.202], [0.929, 7.368, 6.202], [3.692, 11.989, 6.202], [3.692, 0.929, 6.202], [3.692, 6.459, 6.202], [4.601, 14.752, 6.202], [4.601, 3.692, 6.202], [4.601, 9.222, 6.202], [1.838, 15.661, 6.202], [1.838, 4.601, 6.202], [1.838, 10.131, 6.202], [2.765, 13.825, 5.5], [2.765, 2.765, 5.5], [2.765, 8.295, 5.5], [0.0, 16.59, 5.506], [0.0, 5.53, 5.506], [0.0, 11.06, 5.506], [8.25, 3.793, 15.573], [5.497, 16.416, 15.053], [8.626, 12.086, 15.502], [5.767, 7.895, 15.532], [6.786, 5.67, 15.806], [3.928, 18.157, 15.883], [7.036, 13.964, 15.804], [4.366, 9.86, 15.886], [5.2, 3.789, 15.5], [8.059, 16.189, 15.532], [5.576, 12.084, 15.573], [8.328, 8.118, 15.049], [4.006, 6.02, 15.647], [6.734, 18.452, 15.728], [4.291, 14.315, 15.648], [7.095, 10.155, 15.728], [5.424, 5.629, 17.912], [8.149, 18.051, 17.966], [5.489, 13.885, 17.926], [8.29, 9.742, 17.964], [4.179, 7.751, 17.682], [6.846, 3.592, 17.767], [4.119, 16.045, 17.682], [6.982, 11.889, 17.765], [8.338, 5.59, 17.924], [5.536, 18.036, 17.962], [8.403, 13.924, 17.91], [5.68, 9.758, 17.967], [6.966, 7.626, 17.781], [4.105, 3.48, 17.843], [6.861, 15.921, 17.782], [4.192, 11.776, 17.843], [8.295, 7.083, 20.054], [5.53, 19.526, 20.054], [8.295, 15.378, 20.054], [5.53, 11.231, 20.054], [4.148, 5.01, 20.054], [6.913, 17.452, 20.054], [4.148, 13.305, 20.054], [6.913, 9.157, 20.054], [5.53, 7.083, 20.054], [8.295, 19.526, 20.054], [5.53, 15.378, 20.054], [8.295, 11.231, 20.054], [6.913, 5.01, 20.054], [4.148, 17.452, 20.054], [6.913, 13.305, 20.054], [4.148, 9.157, 20.054], [8.295, 4.318, 22.199], [5.53, 16.761, 22.199], [8.295, 12.613, 22.199], [5.53, 8.466, 22.199], [6.913, 6.392, 22.199], [4.148, 18.835, 22.199], [6.913, 14.687, 22.199], [4.148, 10.54, 22.199], [5.53, 4.318, 22.199], [8.295, 16.761, 22.199], [5.53, 12.613, 22.199], [8.295, 8.466, 22.199], [4.148, 6.392, 22.199], [6.913, 18.835, 22.199], [4.148, 14.687, 22.199], [6.913, 10.54, 22.199]]}, "structure_relaxed_by_DFT": {"cell_angstrom": [[5.53, 0.0, 0.0], [0.0, 16.59, 0.0], [0.0, 0.0, 27.699]], "elements": ["Mo", "Mo", "Mo", "Mo", "Mo", "Mo", "Mo", "Mo", "Mo", "Mo", "Mo", "Mo", "B", "B", "B", "B", "B", "B", "Mo", "Mo", "Mo", "Mo", "Mo", "Mo", "Mo", "Mo", "Mo", "Mo", "Mo", "Mo", "B", "B", "B", "B", "B", "B", "Mo", "Mo", "Mo", "Mo", "Mo", "Mo", "Mo", "Mo", "Mo", "Mo", "Mo", "Mo", "B", "B", "B", "B", "B", "B", "Mo", "Mo", "Mo", "Mo", "Mo", "Mo", "Mo", "Mo", "Mo", "Mo", "Mo", "Mo", "B", "B", "B", "B", "B", "B", "Cu", "Cu", "Cu", "Cu", "Cu", "Cu", "Cu", "Cu", "Cu", "Cu", "Cu", "Cu", "Au", "Au", "Au", "Au", "Cu", "Cu", "Cu", "Cu", "Cu", "Cu", "Cu", "Cu", "Cu", "Cu", "Cu", "Cu", "Au", "Au", "Au", "Au", "Cu", "Cu", "Cu", "Cu", "Cu", "Cu", "Cu", "Cu", "Cu", "Cu", "Cu", "Cu", "Au", "Au", "Au", "Au", "Cu", "Cu", "Cu", "Cu", "Cu", "Cu", "Cu", "Cu", "Cu", "Cu", "Cu", "Cu", "Au", "Au", "Au", "Au"], "positions_angstrom": [[3.684, 15.626, 13.205], [3.819, 4.56, 13.203], [3.668, 10.2, 13.33], [1.039, 14.702, 13.292], [1.095, 3.806, 13.26], [0.8, 9.229, 13.232], [1.665, 12.092, 13.259], [1.96, 0.924, 13.233], [1.732, 6.404, 13.289], [4.493, 12.857, 13.201], [4.638, 1.907, 13.334], [4.614, 7.33, 13.204], [2.751, 13.826, 12.004], [2.826, 2.754, 12.101], [2.729, 8.313, 12.256], [5.566, 0.016, 12.255], [5.548, 5.534, 11.99], [5.468, 11.052, 12.083], [0.904, 12.875, 10.901], [0.975, 1.812, 10.953], [0.955, 7.384, 10.918], [3.662, 11.986, 10.906], [3.767, 0.934, 10.94], [3.682, 6.501, 10.926], [4.612, 14.796, 10.927], [4.633, 3.688, 10.906], [4.531, 9.226, 10.938], [1.813, 15.676, 10.918], [1.866, 4.575, 10.902], [1.795, 10.107, 10.952], [2.762, 13.84, 9.806], [2.781, 2.747, 9.759], [2.756, 8.304, 9.7], [0.01, 0.009, 9.703], [0.005, 5.544, 9.814], [-0.015, 11.044, 9.767], [3.703, 15.653, 8.545], [3.703, 4.593, 8.545], [3.703, 10.123, 8.545], [0.938, 14.763, 8.545], [0.938, 3.702, 8.545], [0.938, 9.233, 8.545], [1.828, 11.998, 8.545], [1.828, 0.938, 8.545], [1.828, 6.468, 8.545], [4.593, 12.888, 8.545], [4.593, 1.828, 8.545], [4.593, 7.358, 8.545], [0.0, 16.59, 7.391], [0.0, 5.53, 7.391], [0.0, 11.06, 7.391], [2.765, 13.825, 7.383], [2.765, 2.765, 7.383], [2.765, 8.295, 7.383], [0.929, 12.898, 6.202], [0.929, 1.838, 6.202], [0.929, 7.368, 6.202], [3.692, 11.989, 6.202], [3.692, 0.929, 6.202], [3.692, 6.459, 6.202], [4.601, 14.752, 6.202], [4.601, 3.692, 6.202], [4.601, 9.222, 6.202], [1.838, 15.661, 6.202], [1.838, 4.601, 6.202], [1.838, 10.131, 6.202], [2.765, 13.825, 5.5], [2.765, 2.765, 5.5], [2.765, 8.295, 5.5], [0.0, 16.59, 5.506], [0.0, 5.53, 5.506], [0.0, 11.06, 5.506], [8.294, 3.757, 15.479], [5.512, 16.373, 15.07], [8.618, 12.077, 15.433], [5.798, 7.863, 15.458], [6.825, 5.637, 15.775], [3.938, 18.118, 15.825], [7.007, 13.929, 15.776], [4.36, 9.821, 15.826], [5.215, 3.787, 15.443], [8.032, 16.158, 15.461], [5.536, 12.051, 15.482], [8.314, 8.078, 15.063], [4.04, 6.006, 15.596], [6.74, 18.448, 15.646], [4.258, 14.298, 15.597], [7.089, 10.152, 15.648], [5.419, 5.628, 17.857], [8.133, 18.055, 17.889], [5.465, 13.888, 17.866], [8.28, 9.745, 17.886], [4.189, 7.762, 17.615], [6.851, 3.61, 17.673], [4.11, 16.056, 17.616], [6.978, 11.904, 17.673], [8.364, 5.594, 17.866], [5.549, 18.041, 17.885], [8.409, 13.924, 17.858], [5.695, 9.761, 17.89], [6.973, 7.618, 17.714], [4.105, 3.471, 17.763], [6.854, 15.912, 17.714], [4.192, 11.766, 17.761], [8.296, 7.072, 19.958], [5.531, 19.515, 19.958], [8.296, 15.367, 19.958], [5.531, 11.22, 19.958], [4.149, 4.998, 19.958], [6.914, 17.441, 19.958], [4.149, 13.293, 19.958], [6.914, 9.146, 19.958], [5.531, 7.072, 19.958], [8.296, 19.515, 19.958], [5.531, 15.367, 19.958], [8.296, 11.22, 19.958], [6.914, 4.998, 19.958], [4.149, 17.441, 19.958], [6.914, 13.293, 19.958], [4.149, 9.146, 19.958], [8.296, 4.307, 22.103], [5.531, 16.75, 22.103], [8.296, 12.602, 22.103], [5.531, 8.455, 22.103], [6.914, 6.381, 22.103], [4.149, 18.824, 22.103], [6.914, 14.676, 22.103], [4.149, 10.528, 22.103], [5.531, 4.307, 22.103], [8.296, 16.75, 22.103], [5.531, 12.602, 22.103], [8.296, 8.455, 22.103], [4.149, 6.381, 22.103], [6.914, 18.824, 22.103], [4.149, 14.676, 22.103], [6.914, 10.528, 22.103]]}, "work_of_adhesion_is_capped": "The calculated work to part is larger than the metal's own work of cohesion, so the work of adhesion is the latter. The work to part is the interface's, and a margin of under about 0.1 J/m² doesn't settle which would break first.", "run_times": ["search of a film's placings with PET-MAD (136 atoms): 114 s on 16 vCPUs (AMD EPYC).", "r²SCAN+rVV10 relaxation of a slab, 5 runs (64 to 136 atoms): 198 to 937 s each on 16 vCPUs (Intel Xeon)."]}